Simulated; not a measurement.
{"material": "monolayer Bi₂Se₃ on 1T-TaSe₂", "family": "contacts to monolayer semiconductors", "design": {"channel": "Bi2Se3", "contact": "1T-TaSe2", "face": null}, "system": "monolayer Bi₂Se₃ on 1T-TaSe₂", "channel": "Bi₂Se₃", "contact": "1T-TaSe₂", "contact_structure": "1T", "contact_face": "(0001)", "method": "One unstrained sheet on a slab of the contact, relaxed in r²SCAN+rVV10 by our DFT code, with 0.1 eV of Gaussian smearing, from a structure that the learned potential PET-MAD had chosen and relaxed. The Fermi level and the electrostatic potential are from r²SCAN+rVV10 single points in our DFT code. The work of separation is from r²SCAN+rVV10 single points on the whole and its two parts, in our DFT code. The free sheet's HSE06 band edges, from our DFT code, with spin–orbit shifts from HSE06 runs with and without the coupling in our DFT code, are placed by the electrostatic potential at the sheet's innermost atoms. The values are the cells' weighted mean. The contact's top face has distorted and its underside hasn't, so the change in the vacuum level is counted from that top face, with the sheet removed and the contact's atoms left in place. That face's work function is from a single point on each bare slab, in r²SCAN+rVV10 in our DFT code, and wasn't checked against experiment. The check against measurements used spin–orbit shifts from r²SCAN+rVV10 in VASP, and wasn't repeated with the shifts that are used here.", "check_against_measurements": {"summary": "Against published spectra of 18 monolayers on clean conductors (such as those of Bruix et al.), hole barriers were 0.20 eV off (root mean square, and 0.64 at worst), and the change from one channel to another 0.13 eV off, while three monolayer transistors' electron barriers (Xing et al. and Liu et al.) were 0.16 to 0.63 eV under the calculated ones. The change from one contact to another is much less sure: in those spectra it was 0.23 eV off, no better than predicting no change (0.20), and in devices, mostly of thicker flakes that were calculated as one sheet, it was 0.34 eV off against 0.42, a gain that rests on one laboratory's series, with only 5 of 14 large calculated changes measured at half their size or more. One more measured contact gave no result, as its relaxation didn't settle. A later comparison, with one spectrum each of MoSSe, WSSe, PtTe₂, phosphorene, arsenene and PbI₂ (such as that of Sakano et al.), was worse: their hole barriers were 0.38 eV off (0.73 for phosphorene), and a change of channel 0.41 eV, against 0.73 for predicting none. Beyond those, only the dichalcogenides of Mo and W, PtSe₂, InSe and GaSe were compared. The other properties, the metallic compounds and most of the other contacts weren't.", "properties": {"electron barrier": {"bar": "missed, with an error of 0.23 eV in a change of contact in spectra, against 0.20 for predicting no change, though it met the bar in devices and, over all the spectra, for a change of channel", "least_change_taken_as_resolved": "0.45 eV"}, "hole barrier": {"bar": "missed, with an error of 0.23 eV in a change of contact in spectra, against 0.20 for predicting no change, though it met the bar in devices and, over all the spectra, for a change of channel", "least_change_taken_as_resolved": "0.45 eV"}}, "failed": {"a barrier's change between two contacts, against spectra": "an error in a change of 0.23 eV, against a bar of 0.40 and 0.20 for predicting no change, though it beat that against devices"}}, "limits": "This is an ideal, clean and static contact to an undoped sheet, unlike a metal that is evaporated straight onto one. The free sheet's edges are moved rigidly, which leaves out the contact's screening of the gap and the mixing of their states. Barriers read from transistors can be far lower. Only pure Fe, Co and Ni have spin, and no charge density wave is looked for, though a contact's free top layer can relax into one. The sheet can shift one thin slab's work function by up to about 0.3 eV.", "caution": "Some of these results are doubtful; see the notes after them.", "definitions": "The electron barrier is the sheet's conduction edge less the Fermi level, and the hole barrier the Fermi level less its valence edge. The spacing is between the two facing planes of atoms. The work of separation parts the two without letting either relax.", "free_sheet": {"structure": "quintuple layer", "lattice_A": [4.129, 4.129], "ionisation_energy_eV": 6.283, "electron_affinity_eV": 5.511}, "values": {"electron_barrier_eV": -0.5, "hole_barrier_eV": 1.272, "work_function_of_slab_underside_eV": 4.843, "work_function_of_bare_top_face_eV": 4.979, "vacuum_level_change_on_adding_sheet_eV": 0.042, "rigid_work_of_separation_J_per_m2": 0.267, "spacing_between_outer_planes_A": 3.284}, "cells": [{"contact_thickness": "2 layers", "contact_strains": [0.0258, 0.0258], "area_A2": 44.3, "weight": 0.358, "values": {"electron_barrier_eV": -0.576, "hole_barrier_eV": 1.347, "work_function_of_slab_underside_eV": 4.863, "work_function_of_bare_top_face_eV": 4.855, "vacuum_level_change_on_adding_sheet_eV": 0.084, "rigid_work_of_separation_J_per_m2": 0.257, "spacing_between_outer_planes_A": 3.31}, "largest_force_eV_per_A": 0.007, "structure_from_learned_potential": {"cell_A": [[0.0, 7.152, 0.0], [-6.194, -3.576, 0.0], [0.0, 0.0, 33.835]], "symbols": ["Bi", "Bi", "Se", "Se", "Se", "Bi", "Bi", "Se", "Se", "Se", "Bi", "Bi", "Se", "Se", "Se", "Se", "Se", "Se", "Se", "Ta", "Ta", "Ta", "Ta", "Se", "Se", "Se", "Se", "Se", "Se", "Se", "Se", "Ta", "Ta", "Ta", "Ta", "Se", "Se", "Se", "Se"], "positions_A": [[-4.237, 0.227, 25.285], [-2.176, 1.427, 21.389], [-4.233, 2.613, 23.318], [-4.227, 0.229, 19.812], [-2.169, 1.422, 26.834], [-0.108, 0.226, 25.286], [1.97, 1.427, 21.387], [-0.101, 2.616, 23.316], [-0.103, 0.239, 19.854], [1.961, 1.421, 26.834], [-2.173, 3.803, 25.285], [-0.103, 4.988, 21.383], [-2.166, 6.188, 23.317], [-2.164, 3.803, 19.812], [-0.104, 4.998, 26.834], [0.002, 3.58, 16.506], [-3.092, 1.793, 16.506], [0.005, 0.0, 16.476], [-3.096, -1.783, 16.504], [-1.035, 1.796, 14.911], [-4.132, 0.007, 14.916], [-1.037, 5.366, 14.909], [-4.127, 3.582, 14.909], [-5.158, -1.785, 13.324], [-2.064, 0.002, 13.324], [-5.159, 1.788, 13.324], [-2.062, 3.577, 13.32], [0.0, 3.576, 10.176], [-3.097, 1.788, 10.176], [0.0, 0.0, 10.176], [-3.097, -1.788, 10.176], [-1.032, 1.788, 8.588], [-4.13, 0.0, 8.588], [-1.032, 5.364, 8.588], [-4.13, 3.576, 8.588], [-5.162, -1.788, 7.0], [-2.065, 0.0, 7.0], [-5.162, 1.788, 7.0], [-2.065, 3.576, 7.0]]}, "structure_after_dft": {"cell_A": [[0.0, 7.152, 0.0], [-6.194, -3.576, 0.0], [0.0, 0.0, 33.835]], "symbols": ["Bi", "Bi", "Se", "Se", "Se", "Bi", "Bi", "Se", "Se", "Se", "Bi", "Bi", "Se", "Se", "Se", "Se", "Se", "Se", "Se", "Ta", "Ta", "Ta", "Ta", "Se", "Se", "Se", "Se", "Se", "Se", "Se", "Se", "Ta", "Ta", "Ta", "Ta", "Se", "Se", "Se", "Se"], "positions_A": [[-4.233, 0.232, 25.22], [-2.177, 1.43, 21.343], [-4.24, 2.616, 23.276], [-4.231, 0.23, 19.767], [-2.17, 1.424, 26.775], [-0.104, 0.231, 25.22], [1.969, 1.429, 21.339], [-0.102, 2.616, 23.273], [-0.109, 0.24, 19.808], [1.961, 1.423, 26.774], [-2.17, 3.808, 25.22], [-0.105, 4.989, 21.336], [-2.166, 6.191, 23.276], [-2.168, 3.802, 19.762], [-0.105, 5.0, 26.774], [0.003, 3.576, 16.479], [-3.093, 1.789, 16.479], [0.005, -0.004, 16.439], [-3.097, -1.783, 16.478], [-1.032, 1.794, 14.875], [-4.128, 0.003, 14.877], [-1.035, 5.356, 14.874], [-4.116, 3.577, 14.874], [-5.158, -1.787, 13.284], [-2.063, 0.0, 13.284], [-5.159, 1.789, 13.284], [-2.061, 3.575, 13.274], [0.0, 3.576, 10.284], [-3.097, 1.788, 10.284], [0.0, 0.0, 10.284], [-3.097, -1.788, 10.284], [-1.032, 1.788, 8.694], [-4.13, 0.0, 8.694], [-1.032, 5.364, 8.694], [-4.13, 3.576, 8.694], [-5.162, -1.788, 7.097], [-2.065, 0.0, 7.097], [-5.162, 1.788, 7.097], [-2.065, 3.576, 7.097]]}}, {"contact_thickness": "2 layers", "contact_strains": [-0.0144, -0.0144], "area_A2": 132.91, "weight": 0.642, "values": {"electron_barrier_eV": -0.458, "hole_barrier_eV": 1.229, "work_function_of_slab_underside_eV": 4.831, "work_function_of_bare_top_face_eV": 5.048, "vacuum_level_change_on_adding_sheet_eV": 0.019, "rigid_work_of_separation_J_per_m2": 0.273, "spacing_between_outer_planes_A": 3.269}, "largest_force_eV_per_A": 0.036, "structure_from_learned_potential": {"cell_A": [[12.388, 0.0, 0.0], [-6.194, 10.729, 0.0], [0.0, 0.0, 34.113]], "symbols": ["Bi", "Bi", "Se", "Se", "Se", "Bi", "Bi", "Se", "Se", "Se", "Bi", "Bi", "Se", "Se", "Se", "Bi", "Bi", "Se", "Se", "Se", "Bi", "Bi", "Se", "Se", "Se", "Bi", "Bi", "Se", "Se", "Se", "Bi", "Bi", "Se", "Se", "Se", "Bi", "Bi", "Se", "Se", "Se", "Bi", "Bi", "Se", "Se", "Se", "Se", "Se", "Se", "Se", "Se", "Se", "Se", "Se", "Se", "Se", "Se", "Se", "Se", "Ta", "Ta", "Ta", "Ta", "Ta", "Ta", "Ta", "Ta", "Ta", "Ta", "Ta", "Ta", "Ta", "Se", "Se", "Se", "Se", "Se", "Se", "Se", "Se", "Se", "Se", "Se", "Se", "Se", "Se", "Se", "Se", "Se", "Se", "Se", "Se", "Se", "Se", "Se", "Se", "Se", "Se", "Ta", "Ta", "Ta", "Ta", "Ta", "Ta", "Ta", "Ta", "Ta", "Ta", "Ta", "Ta", "Ta", "Se", "Se", "Se", "Se", "Se", "Se", "Se", "Se", "Se", "Se", "Se", "Se", "Se"], "positions_A": [[4.296, 6.531, 25.566], [6.363, 7.72, 21.669], [4.31, 8.921, 23.599], [4.29, 6.528, 20.105], [6.372, 7.729, 27.112], [2.23, 10.107, 25.561], [4.307, 11.305, 21.67], [2.238, 12.49, 23.598], [2.23, 10.126, 20.112], [4.3, 11.304, 27.109], [0.167, 13.684, 25.563], [2.244, 14.884, 21.665], [0.179, 16.066, 23.602], [0.178, 13.712, 20.1], [2.236, 14.879, 27.111], [8.426, 6.531, 25.559], [10.5, 7.728, 21.656], [8.43, 8.913, 23.595], [8.436, 6.529, 20.105], [10.496, 7.726, 27.109], [6.361, 10.107, 25.561], [8.438, 11.3, 21.666], [6.365, 12.498, 23.598], [6.374, 10.094, 20.115], [8.431, 11.304, 27.109], [4.296, 13.685, 25.559], [6.382, 14.88, 21.669], [4.309, 16.073, 23.595], [4.328, 13.701, 20.115], [6.361, 14.882, 27.108], [12.554, 6.532, 25.557], [14.625, 7.731, 21.666], [12.559, 8.926, 23.594], [12.575, 6.543, 20.104], [14.624, 7.726, 27.112], [10.49, 10.106, 25.556], [12.563, 11.316, 21.665], [10.492, 12.494, 23.6], [10.496, 10.12, 20.104], [12.558, 11.297, 27.109], [8.427, 13.684, 25.561], [10.5, 14.881, 21.673], [8.439, 16.08, 23.602], [8.455, 13.682, 20.106], [10.495, 14.878, 27.113], [0.048, 0.044, 16.664], [3.374, 0.816, 16.807], [0.912, 3.383, 16.787], [-1.455, 5.821, 16.952], [-3.775, 8.268, 16.947], [6.629, 1.586, 16.785], [4.288, 4.134, 17.035], [1.872, 6.582, 16.8], [-0.494, 9.044, 16.949], [9.95, 2.519, 16.67], [7.619, 5.006, 16.796], [5.322, 7.438, 16.778], [2.866, 9.857, 16.656], [1.641, 1.595, 15.186], [4.704, 2.386, 15.196], [2.566, 4.63, 15.194], [-0.181, 7.198, 15.148], [-2.332, 9.458, 15.15], [7.804, 3.106, 15.184], [5.583, 5.367, 15.194], [3.41, 7.698, 15.186], [0.741, 10.239, 15.13], [-1.028, 4.157, 15.127], [-3.204, 6.475, 15.149], [6.964, 8.74, 15.122], [10.496, 0.587, 15.102], [-0.451, 2.018, 13.58], [2.89, 2.802, 13.385], [0.527, 5.275, 13.531], [-1.903, 7.715, 13.313], [-4.228, 10.252, 13.531], [6.138, 3.589, 13.387], [3.832, 6.013, 13.39], [1.456, 8.459, 13.532], [5.189, 0.303, 13.538], [9.45, 4.432, 13.538], [7.16, 6.831, 13.537], [4.82, 9.313, 13.594], [8.499, 1.09, 13.592], [0.0, 0.0, 10.313], [3.335, 0.825, 10.313], [0.953, 3.301, 10.313], [-1.429, 5.777, 10.313], [-3.812, 8.253, 10.313], [6.671, 1.651, 10.313], [4.288, 4.126, 10.313], [1.906, 6.602, 10.313], [-0.476, 9.078, 10.313], [10.006, 2.476, 10.313], [7.624, 4.952, 10.313], [5.241, 7.428, 10.313], [2.859, 9.903, 10.313], [1.429, 1.376, 8.659], [4.765, 2.201, 8.659], [2.382, 4.677, 8.659], [0.0, 7.152, 8.659], [-2.382, 9.628, 8.659], [8.1, 3.026, 8.659], [5.718, 5.502, 8.659], [3.335, 7.978, 8.659], [0.953, 10.454, 8.659], [-0.953, 3.851, 8.659], [-3.335, 6.327, 8.659], [6.671, 8.803, 8.659], [10.482, 0.55, 8.659], [-0.476, 1.926, 7.0], [2.859, 2.751, 7.0], [0.476, 5.227, 7.0], [-1.906, 7.703, 7.0], [-4.288, 10.178, 7.0], [6.194, 3.576, 7.0], [3.812, 6.052, 7.0], [1.429, 8.528, 7.0], [5.241, 0.275, 7.0], [9.53, 4.402, 7.0], [7.147, 6.877, 7.0], [4.765, 9.353, 7.0], [8.577, 1.1, 7.0]]}, "structure_after_dft": {"cell_A": [[12.388, 0.0, 0.0], [-6.194, 10.729, 0.0], [0.0, 0.0, 34.113]], "symbols": ["Bi", "Bi", "Se", "Se", "Se", "Bi", "Bi", "Se", "Se", "Se", "Bi", "Bi", "Se", "Se", "Se", "Bi", "Bi", "Se", "Se", "Se", "Bi", "Bi", "Se", "Se", "Se", "Bi", "Bi", "Se", "Se", "Se", "Bi", "Bi", "Se", "Se", "Se", "Bi", "Bi", "Se", "Se", "Se", "Bi", "Bi", "Se", "Se", "Se", "Se", "Se", "Se", "Se", "Se", "Se", "Se", "Se", "Se", "Se", "Se", "Se", "Se", "Ta", "Ta", "Ta", "Ta", "Ta", "Ta", "Ta", "Ta", "Ta", "Ta", "Ta", "Ta", "Ta", "Se", "Se", "Se", "Se", "Se", "Se", "Se", "Se", "Se", "Se", "Se", "Se", "Se", "Se", "Se", "Se", "Se", "Se", "Se", "Se", "Se", "Se", "Se", "Se", "Se", "Se", "Ta", "Ta", "Ta", "Ta", "Ta", "Ta", "Ta", "Ta", "Ta", "Ta", "Ta", "Ta", "Ta", "Se", "Se", "Se", "Se", "Se", "Se", "Se", "Se", "Se", "Se", "Se", "Se", "Se"], "positions_A": [[4.304, 6.532, 25.506], [6.364, 7.719, 21.621], [4.309, 8.918, 23.557], [4.283, 6.526, 20.061], [6.373, 7.727, 27.06], [2.238, 10.109, 25.504], [4.305, 11.3, 21.626], [2.239, 12.487, 23.557], [2.222, 10.12, 20.066], [4.304, 11.3, 27.058], [0.174, 13.684, 25.505], [2.244, 14.884, 21.625], [0.18, 16.061, 23.565], [0.18, 13.704, 20.059], [2.238, 14.873, 27.06], [8.435, 6.532, 25.505], [10.498, 7.724, 21.61], [8.431, 8.907, 23.559], [8.435, 6.525, 20.054], [10.498, 7.724, 27.063], [6.369, 10.107, 25.504], [8.437, 11.292, 21.624], [6.366, 12.495, 23.557], [6.369, 10.088, 20.065], [8.432, 11.304, 27.06], [4.305, 13.686, 25.504], [6.378, 14.876, 21.624], [4.313, 16.071, 23.559], [4.324, 13.695, 20.07], [6.365, 14.879, 27.06], [12.563, 6.534, 25.505], [14.619, 7.726, 21.624], [12.556, 8.923, 23.559], [12.568, 6.537, 20.055], [14.632, 7.724, 27.06], [10.497, 10.107, 25.505], [12.561, 11.308, 21.621], [10.489, 12.492, 23.566], [10.492, 10.11, 20.054], [12.563, 11.296, 27.06], [8.434, 13.685, 25.505], [10.499, 14.876, 21.621], [8.439, 16.078, 23.565], [8.448, 13.67, 20.061], [10.498, 14.877, 27.06], [0.053, 0.051, 16.619], [3.327, 0.869, 16.801], [0.926, 3.391, 16.813], [-1.448, 5.818, 16.85], [-3.764, 8.254, 16.839], [6.611, 1.588, 16.803], [4.286, 4.131, 17.04], [1.948, 6.592, 16.804], [-0.496, 9.04, 16.842], [9.932, 2.522, 16.65], [7.591, 4.933, 16.802], [5.331, 7.413, 16.806], [2.872, 9.835, 16.626], [1.55, 1.671, 15.132], [4.688, 2.425, 15.165], [2.607, 4.638, 15.165], [0.068, 7.127, 15.152], [-2.396, 9.694, 15.151], [7.783, 3.002, 15.13], [5.567, 5.327, 15.163], [3.528, 7.729, 15.128], [0.769, 10.328, 15.09], [-0.952, 4.079, 15.089], [-3.359, 6.276, 15.149], [6.872, 8.7, 15.087], [10.462, 0.6, 15.141], [-0.45, 1.977, 13.517], [2.89, 2.809, 13.336], [0.554, 5.253, 13.474], [-1.902, 7.706, 13.576], [-4.282, 10.247, 13.511], [6.13, 3.579, 13.331], [3.845, 6.0, 13.334], [1.484, 8.492, 13.508], [5.186, 0.33, 13.483], [9.476, 4.374, 13.508], [7.137, 6.802, 13.485], [4.791, 9.322, 13.538], [8.52, 1.106, 13.516], [0.0, 0.0, 10.391], [3.335, 0.825, 10.391], [0.953, 3.301, 10.391], [-1.429, 5.777, 10.391], [-3.812, 8.253, 10.391], [6.671, 1.651, 10.391], [4.288, 4.126, 10.391], [1.906, 6.602, 10.391], [-0.476, 9.078, 10.391], [10.006, 2.476, 10.391], [7.624, 4.952, 10.391], [5.241, 7.428, 10.391], [2.859, 9.903, 10.391], [1.429, 1.376, 8.741], [4.765, 2.201, 8.741], [2.382, 4.677, 8.741], [0.0, 7.152, 8.741], [-2.382, 9.628, 8.741], [8.1, 3.026, 8.741], [5.718, 5.502, 8.741], [3.335, 7.978, 8.741], [0.953, 10.454, 8.741], [-0.953, 3.851, 8.741], [-3.335, 6.327, 8.741], [6.671, 8.803, 8.741], [10.482, 0.55, 8.741], [-0.476, 1.926, 7.081], [2.859, 2.751, 7.081], [0.476, 5.227, 7.081], [-1.906, 7.703, 7.081], [-4.288, 10.178, 7.081], [6.194, 3.576, 7.081], [3.812, 6.052, 7.081], [1.429, 8.528, 7.081], [5.241, 0.275, 7.081], [9.53, 4.402, 7.081], [7.147, 6.877, 7.081], [4.765, 9.353, 7.081], [8.577, 1.1, 7.081]]}}], "notes_on_the_results": {"notes": ["in the second cell, the contact's top layer has distorted, by up to 0.32 Å, as in a charge density wave that fits this cell or by the sheet's pull, while the slab's bottom was held flat, so the barriers include any change that this makes in the contact", "in the slab's own method the sheet's conduction edge lies at +0.01 eV from the Fermi level, so with 0.1 eV of smearing electrons enter that band and hold the Fermi level there; the electron barrier uses HSE06's edge with its spin–orbit shift, which lies at −0.51 eV from that one", "a negative electron barrier means that there is none, and its size is overstated, by up to 0.51 eV, since in the slab's own method, which has no spin–orbit coupling, that band begins to fill so much later"]}, "run_times": ["starting structure from the learned potential PET-MAD, 2 runs (39 to 123 atoms): 22 to 80 s each on 16 vCPUs (AMD EPYC).", "r²SCAN+rVV10 relaxation in our DFT code (39 atoms): 307 s on 16 vCPUs (Intel Xeon).", "r²SCAN+rVV10 single point in our DFT code (39 atoms): 87 s on 16 vCPUs (AMD EPYC).", "r²SCAN+rVV10 single points on the whole and its two parts in our DFT code (39 atoms): 122 s on 16 vCPUs (Intel Xeon).", "r²SCAN+rVV10 relaxation in our DFT code (123 atoms): 2,218 s on 60 vCPUs (AMD EPYC).", "r²SCAN+rVV10 single point in our DFT code (123 atoms): 286 s on 60 vCPUs (AMD EPYC).", "r²SCAN+rVV10 single points on the whole and its two parts in our DFT code (123 atoms): 394 s on 60 vCPUs (AMD EPYC).", "single point in r²SCAN+rVV10, in our DFT code (24 atoms): 69 s on 8 vCPUs (Intel Xeon).", "single point in r²SCAN+rVV10, in our DFT code (78 atoms): 156 s on 16 vCPUs (Intel Xeon).", "HSE06 run on the free sheet of Bi₂Se₃ for its spin–orbit shifts, without the coupling, started from r²SCAN, in our DFT code (5 atoms): 58 s on 16 vCPUs (Intel Xeon).", "HSE06 run on the free sheet of Bi₂Se₃ for its spin–orbit shifts, with the coupling, started from r²SCAN, in our DFT code (5 atoms): 725 s on 16 vCPUs (Intel Xeon)."]}